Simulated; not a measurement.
{"formula": "Au5GaSn4", "space_group": "P1", "property": "Bader charges", "method": {"name": "r²SCAN, with Bader's analysis of the density", "program": "our DFT code", "known_error": "In our tests on over 100 crystals, our DFT code's and VASP's mean charges of an element differed by 0.01 e in the median, and by about 0.3 e at most, in perchlorates, where our DFT code's match a calculation with all the electrons."}, "notes": ["Sites are numbered by element in the order of the structure's list, and are given only where an element's atoms differ by 0.05 e or more.", "A Bader charge is not an oxidation state: in a salt it's usually smaller, and in an alloy it also counts how the atoms share the space.", "Our own script averages the atoms' charges, and gives any maximum of the density on a bond between two like atoms of a non-metal or metalloid to those atoms.", "Electrons between the atoms, as in an electride, count as an atom's unless the density has a maximum there.", "The values leave out spin–orbit coupling."], "caution": "The crystal's structure or ground state is in some doubt; see the notes after the results.", "values": {"mean_charges_e": {"Au": -0.69, "Ga": 0.64, "Sn": 0.7}, "charges_of_unlike_sites_e": {"Au1": -0.76, "Au2": -0.62, "Au3": -0.63, "Au4": -0.65, "Au5": -0.78, "Sn1": 0.69, "Sn2": 0.73, "Sn3": 0.7, "Sn4": 0.67}, "mean_basin_volumes_Å3": {"Au": 23.2, "Ga": 14.1, "Sn": 20.8}}, "structure": {"cell": {"a": 5.505, "b": 6.505, "c": 6.609, "alpha": 85.8, "beta": 67.31, "gamma": 77.56}, "sites": [["Au", "1a", 0, 0, 0], ["Au", "1a", 0.0744, 0.4227, 0.1937], ["Au", "1a", 0.2515, 0.7866, 0.3338], ["Au", "1a", 0.6922, 0.1752, 0.4781], ["Au", "1a", 0.7796, 0.5629, 0.6693], ["Ga", "1a", 0.7236, 0.7912, 0.3368], ["Sn", "1a", 0.1623, 0.1587, 0.5668], ["Sn", "1a", 0.2256, 0.6041, 0.7669], ["Sn", "1a", 0.5522, 0.9645, 0.8916], ["Sn", "1a", 0.6151, 0.4067, 0.102]], "relaxed_in": "r²SCAN", "starting_structure": "a calculated one from the Alexandria database"}, "ground_state": {"method": "r²SCAN", "program": "our DFT code", "energy_above_hull_meV_per_atom": 60, "magnetic_order": "none"}, "notes_on_the_results": {"notes": ["The remaining notes are on the crystal's structure and ground state.", "Started from a learned potential's guess instead, DFT relaxes the crystal into another form, with space group P1 and 21.48 Å³ per atom, which is 10 meV per atom lower, and which the energy above the hull doesn't count."]}, "run_times": {"this_property": ["Our DFT code, r²SCAN single point with Bader charges (10 atoms, 480 k-points): 47 s on 16 vCPUs (AMD EPYC)."]}}